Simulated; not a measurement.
{"formula": "Fe5Al8", "space_group": "I-43m", "property": "dilute substitutional solute", "of": {"solute": "Ga"}, "method": {"name": "r²SCAN supercell, relaxed in a fixed cell and corrected for its strain", "program": "dft", "known_error": "In pure non-magnetic metals, plain r²SCAN missed 22 measured heats of solution by 0.13 eV on average and up to 0.5, 32 changes of volume by 0.6 Å³ and up to 3.8, with transition metals' the worst, and 18 bindings with a vacancy by 0.07 eV and up to 0.2, and all three heats at saturation were 0.3 to 0.7 eV too high; no compound was checked; no magnet was checked in this functional."}, "notes": ["One atom of Ga took the place of one of Al or Fe in an antiferromagnetic supercell of 104 atoms that repeats every 12.5 Å, and the atoms were relaxed in the fixed cell. Each of four unlike sites was calculated.", "An element's sites are numbered in the order in which the structure lists them.", "The remaining notes are on the crystal's structure and ground state.", "r²SCAN puts the magnetic metals Cr, Fe and Co too low in energy beside many of their compounds, so one that has been made can seem unstable, most of all where that element is among its competing phases.", "r²SCAN can give a metal moments that are too large, or that the real one lacks, and can choose the wrong order."], "structure": {"cell": {"a": 8.81}, "sites": [["Fe", "8c", 0.1688, 0.1688, 0.1688], ["Fe", "12e", 0.3593, 0, 0], ["Al", "8c", 0.3944, 0.3944, 0.3944], ["Al", "24g", 0.1893, 0.1893, 0.4621]], "relaxed_in": "r²SCAN", "starting_structure": "a calculated one from the Materials Project"}, "values": {"replaces": "Al", "site": ["Al", "24g", 0.1893, 0.1893, 0.4621], "heat_of_solution_from_its_element_eV": 0.01, "chemical_potential_of_the_replaced_atom_for_that_heat_from_its_element_eV": -0.25, "heat_of_solution_at_saturation_eV": 0.07, "change_of_volume_Å3_per_solute_atom": 0.1}, "ground_state": {"method": "r²SCAN", "program": "dft", "energy_above_hull_meV_per_atom": 44, "magnetic_order": "antiferromagnetic"}, "notes_on_the_results": {"notes": ["Its heat of solution on Al2 is 0.01 eV, counted from α-Ga (space group Cmce). By these energies the host lies above a mixture of other phases, and so can't grow in equilibrium. The conditions that those would set stand in for its growth, with a chemical potential, counted from the element at 0 K, of −0.25 eV for Al. The heat would be 0.02 eV on Al1, 0.73 eV on Fe2 and 1.50 eV on Fe1. At saturation the heat on Al2 is 0.07 eV, with chemical potentials, counted from the elements at 0 K, of −0.05 eV for Ga and −0.25 eV for Al, in equilibrium with solid FeAl₂ (structure by analogy), solid Fe₃Al₄ (structure by analogy) and solid FeGa₃ from the Materials Project. That heat depends on how stable solid FeAl₂ and solid Fe₃Al₄ really are, for which only a predicted structure was used. The higher the heat at saturation, the less dissolves. The host lies 44 meV per atom above its competing phases of other formulas, and is taken as level with them for the chemical potentials, which is a convention: setting them by the host and some of those phases could move a heat by many times that much.", "With the Ga on Al2, relaxing moves the nearest atoms: 6 Fe by 0.01 Å outwards on average; 5 Al by 0.03 Å inwards. The Ga stays on the site, and as nearest neighbours has 6 Fe at 2.53 to 2.86 Å and 5 Al at 2.60 Å. By the cell's stress and the host's bulk modulus, each atom of Ga would hardly change the crystal's volume, by 0.1 Å³. The Ga has next to no moment.", "On Al1 the Ga would change the volume by +0.0 Å³, and has 6 Fe at 2.54 to 2.60 Å and 6 Al at 2.61 Å. On Fe2 it would change the volume by +3.9 Å³, and has 3 Fe at 2.48 to 2.66 Å and 10 Al at 2.59 to 2.92 Å. On Fe1 it would change the volume by +5.2 Å³, and has 9 Al at 2.59 to 2.68 Å and 3 Fe at 2.68 Å.", "No site between the atoms was calculated. Each cell was relaxed again after the Ga had been pushed 0.3 Å off its place, so that no symmetry could hold it. That gained no more than 0.02 eV. A lower form may still have been missed. Zero-point motion and the entropy of vibrations are left out."]}, "run_times": {"this_property": ["Choice of a supercell: 2 s on 16 vCPUs (AMD EPYC).", "r²SCAN single point (52 atoms, 250 k-points, spin-polarised): 65 s on 16 vCPUs (AMD EPYC).", "r²SCAN single point, 6 runs (spin-polarised): from 41 s (52 atoms, 250 k-points) to 8.4 min (104 atoms, 5×5×5 k-mesh) on 16 vCPUs (AMD EPYC), summing to 24 min.", "r²SCAN relaxation in a fixed cell, 12 runs (104 atoms, 16 k-points, spin-polarised): from 66 s (4 steps) to 4.4 min (5 steps) on 16 vCPUs, summing to 31 min.", "Together these used 15 vCPU-hours.", "Its runs, timed or not, include those on the perfect crystal, but not any shared ones behind its elements' energies and its competing phases."]}}